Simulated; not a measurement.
{"formula": "CrVO4", "space_group": "C2/m", "property": "electric field gradients and quadrupole couplings", "method": {"name": "r²SCAN+U (U = 1 eV on Cr and 1 eV on V)", "program": "dft", "known_error": "In our tests on 74 crystals, none a known magnet or with a U, 83 quadrupole couplings lay typically 10% from the measured ones, but small ones can be far off, and in four salts with nearly degenerate d orbitals Fe's Mössbauer splittings were mostly 1.6 to 3 times too large."}, "notes": ["The gradients are for atoms at rest. Vzz is the tensor's principal value of largest size. A coupling is the size of eQVzz/h, for the isotope's tabulated quadrupole moment Q (Stone, IAEA, INDC(NDS)-0833, 2021). A site's number counts its element's sites in the structure's order.", "The gradients are those of the magnetic state, whose order, uneven filling of the orbitals or slight distortion can give a site a gradient or an asymmetry that the structure's symmetry forbids. Where it makes a site's atoms differ, the largest is given. An NQR line leaves out the hyperfine field of that order, which would split it.", "The remaining notes are on the crystal's structure and ground state.", "A real form can lie above another if it is made at high pressure or temperature. DFT can also misrank two forms, as r²SCAN puts rutile above anatase, and hcp Co above bcc.", "In our tests on oxides, the gap in r²SCAN with a U missed measured ones by 0.5 eV on average, and was about as often too wide as too narrow.", "r²SCAN+U can choose the wrong magnetic order, or give one to a crystal that really has none."], "caution": "Some of these results are doubtful; see the notes after them.", "structure": {"cell": {"a": 9.802, "b": 8.846, "c": 6.821, "beta": 107.36}, "sites": [["Cr", "4g", 0, 0.1796, 0], ["Cr", "4i", 0.2024, 0, 0.3575], ["V", "4h", 0, 0.2514, 0.5], ["V", "4i", 0.2743, 0, 0.8986], ["O", "4i", 0.1395, 0, 0.0408], ["O", "4i", 0.2069, 0, 0.6401], ["O", "8j", 0.0456, 0.153, 0.2996], ["O", "8j", 0.1347, 0.3402, 0.0274], ["O", "8j", 0.1447, 0.3535, 0.6107]], "relaxed_in": "r²SCAN+U (U = 1 eV on Cr and 1 eV on V)", "starting_structure": "a measured one from the Crystallography Open Database"}, "values": {"sites": {"Cr1": {"Vzz_1e21_V_per_m2": 1.97, "asymmetry": 0.37, "isotope": "53Cr", "quadrupole_coupling_size_MHz": 7.15, "highest_NQR_line_MHz": 3.66}, "Cr2": {"Vzz_1e21_V_per_m2": -1.47, "asymmetry": 0.98, "isotope": "53Cr", "quadrupole_coupling_size_MHz": 5.35, "highest_NQR_line_MHz": 3.07}, "V1": {"Vzz_1e21_V_per_m2": 5.11, "asymmetry": 0.95, "Vzz_axis": "along b", "isotope": "51V", "quadrupole_coupling_size_MHz": 6.42, "highest_NQR_line_MHz": 1.24}, "V2": {"Vzz_1e21_V_per_m2": 5.65, "asymmetry": 0.54, "Vzz_axis": "along a", "isotope": "51V", "quadrupole_coupling_size_MHz": 7.11, "highest_NQR_line_MHz": 1.48}, "O1": {"Vzz_1e21_V_per_m2": 1.77, "asymmetry": 0.35, "isotope": "17O", "quadrupole_coupling_size_MHz": 1.09, "highest_NQR_line_MHz": 0.321}, "O2": {"Vzz_1e21_V_per_m2": 4.14, "asymmetry": 0.95, "isotope": "17O", "quadrupole_coupling_size_MHz": 2.56, "highest_NQR_line_MHz": 0.683}, "O3": {"Vzz_1e21_V_per_m2": -5.78, "asymmetry": 0.35, "isotope": "17O", "quadrupole_coupling_size_MHz": 3.58, "highest_NQR_line_MHz": 1.05}, "O4": {"Vzz_1e21_V_per_m2": -4.03, "asymmetry": 1.0, "isotope": "17O", "quadrupole_coupling_size_MHz": 2.5, "highest_NQR_line_MHz": 0.661}, "O5": {"Vzz_1e21_V_per_m2": 3.73, "asymmetry": 0.81, "isotope": "17O", "quadrupole_coupling_size_MHz": 2.31, "highest_NQR_line_MHz": 0.629}}}, "ground_state": {"method": "r²SCAN+U", "program": "dft", "energy_above_hull_meV_per_atom": 12, "magnetic_order": "antiferromagnetic"}, "notes_on_the_results": {"notes": ["By Löwdin's projections, V1's d orbitals hold 3.22 electrons, and dxy + dx²−y² − (dxz + dyz)/2 − dz² is +0.03, with z along the axis of Vzz; V2's d orbitals hold 3.23 electrons, and dxy + dx²−y² − (dxz + dyz)/2 − dz² is +0.11, with z along the axis of Vzz. These counts move charge from anions to cations, so they compare only between sites with like neighbours, and to about 0.03 electron. A positive imbalance makes Vzz more positive, but uneven p orbitals, which aren't counted, often outweigh it.", "Where the asymmetry is near 1, Vzz's sign and axis say little.", "The remaining notes are on the crystal's structure and ground state.", "The crystal lies 12 meV per atom above another structure of this formula, a measured one (COD 1537316) in space group Cmcm."]}, "run_times": {"this_property": ["r²SCAN+U single point with electric field gradients (48 atoms, 72 k-points, spin-polarised): 49 s on 16 vCPUs (AMD EPYC).", "r²SCAN+U single point (48 atoms, 72 k-points, spin-polarised): 75 s on 16 vCPUs (AMD EPYC).", "Together these used 33 vCPU-minutes."]}}